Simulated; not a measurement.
{"formula": "CaSc2O4", "space_group": "Cmcm", "property": "point defect", "of": {"defect": "interstitial H"}, "method": {"name": "HSE06 supercell at one k-point, with the atoms held where r²SCAN left them after a search in PBEsol, and corrected for its size", "program": "VASP 6.6.1, with our DFT code for the band gap and the permittivities, and pydefect 0.10.1 for the correction", "known_error": "Hydrogen's levels were 0.09 eV from measured ones on average in eight semiconductors, though in wide gaps it came out deep where a shallow state is also seen."}, "notes": ["Charges from +1 to −1 were calculated, in a supercell of 98 atoms whose images lie 10.3 Å apart. There, at one mean-value k-point, away from Γ, VASP relaxed eleven defect structures with PBEsol, and then, with r²SCAN, the best at each charge that the defect held. A relaxation stops, often at its first step in the second functional, once it is predicted to gain under 4 meV more in the first or 8 meV in the second, and that gain is counted. One that runs out of steps may have up to 50 meV left. The size correction (after Kumagai and Oba) uses a static permittivity of 18 to 23 by axis.", "Only its likeliest places were calculated, so a lower one may have been missed. Only the nearest neighbours are listed, so longer bonds may be left out.", "The remaining notes are on the crystal's structure and ground state.", "The gap in r²SCAN is typically 20 to 30% too narrow, by our tests."], "caution": "Some of these results are doubtful; see the notes after them.", "structure": {"cell": {"a": 3.111, "b": 10.277, "c": 10.363}, "sites": [["Ca", "4c", 0, 0.1121, 0.25], ["Sc", "8f", 0, 0.3663, 0.0724], ["O", "4a", 0, 0, 0], ["O", "4c", 0, 0.4505, 0.25], ["O", "8f", 0, 0.2657, 0.61]], "relaxed_in": "r²SCAN", "starting_structure": "a calculated one from the Alexandria database"}, "values": {"host_band_gap_eV": 4.49, "stable_charges": [1, -1], "transition_levels": [{"charges": "+1/-1", "above_valence_band_eV": 4.27, "below_conduction_band_eV": 0.22}]}, "ground_state": {"method": "r²SCAN", "program": "our DFT code", "energy_above_hull_meV_per_atom": 16, "magnetic_order": "none"}, "notes_on_the_results": {"notes": ["VASP then ran HSE06 on two of the defect's structures and on the perfect cell, with the atoms held. Those are the states that were stable in r²SCAN or might become so, and the hybrid hasn't tested any other charge. The valence-band top is the perfect cell's highest level, moved by r²SCAN's step from its k-point to the true top, and the gap of 4.5 eV is HSE06's by our DFT code.", "As the Fermi level rises through the gap, the defect's charge goes from +1 to −1. (+1/−1) lies 4.27 eV above the valence-band top and 0.22 eV below the conduction-band bottom. It takes more than one electron at once (negative U), and there the charge 0 lies 0.19 eV higher by a hydrogen-like estimate.", "Counting from the valence-band top, the study from r²SCAN's energies, in the same gap, has (+1/−1) at 4.13 eV.", "At a charge of +1, it has 1 O at 1.00 Å. At a charge of −1, it has 2 Sc at 1.82 Å, 1 Ca at 1.90 Å and 1 O at 2.02 Å.", "HSE06 often makes so wide a gap too narrow, by a few tenths of an eV or, in the widest, by over 2 eV, so levels may lie further from one edge or both than is given, and one just inside the true gap may be missed.", "The remaining notes are on the crystal's structure and ground state.", "The crystal lies 16 meV per atom above another structure of this formula, a measured one (COD 1528585) in space group Pnma."]}, "run_times": {"this_property": ["Our DFT code, r²SCAN single point (14 atoms, 80 k-points): 13 s on 4 vCPUs (AMD EPYC).", "Our DFT code, HSE06 single point (14 atoms, 48 k-points): 42 s on 16 vCPUs (AMD EPYC).", "Our DFT code, r²SCAN single point with band energies (14 atoms, 108 k-points, bands at 4 k-points): 12 s on 4 vCPUs (AMD EPYC).", "Our DFT code, r²SCAN DFPT Γ-point phonons, permittivity and Born charges with their ground state (14 atoms, 80 k-points, further k-points of its own for the field's response): 26 s on 16 vCPUs (AMD EPYC).", "pydefect, finite-size charge corrections, 15 runs: 2 to 3 s each on 4 vCPUs (AMD EPYC), summing to 36 s.", "Its runs, timed or not, include those on the perfect crystal, and the semilocal search for the defect's structures."]}}